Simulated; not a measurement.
{"title": "Ga dissolved in OsAl", "series": ["Ga in intermetallic compounds, on a host atom's site", "Guests in OsAl, on the Al site", "Guests in OsAl, on the Os site"], "method": "Plane-wave PAW DFT in our DFT code, in a neutral periodic cell of the ideal crystal, of fixed size, at 0 K, with no zero-point energy or spin–orbit coupling. The learned potential PET-MAD-S 1.6 proposed starting structures, and gives none of the values. r²SCAN relaxed them with quicker settings: a 2×2×2 k-mesh, a smearing of 0.2 eV, coarser grids, larger cores for a host's late metals, and plane waves that fade out around 390 eV. r²SCAN's energies are single points at those structures, on a 5×5×5 mesh (interpolated from a coarser one) with that cutoff at 570 eV and a search for lower electronic and magnetic states, and are extrapolated from a smearing of 0.1 eV to none. PBEsol, RPBE and optB86b-vdW gave single points on the coarse mesh, with spin only where r²SCAN has moments and with those structures stretched to each one's own lattice, and take r²SCAN's correction for the mesh.", "definitions": "A solution energy is that of putting one guest atom in the crystal, and is positive where that costs energy. The guest comes from orthorhombic (α) Ga. A removed host atom goes to a reservoir at either of two limits. Each is where the host meets that pure element (hexagonal close-packed Os; face-centred cubic Al) or, if that comes first, where the other element's vacancies cost nothing. Each method has its own limits, which are named as in r²SCAN. These are outer bounds, which ignore antisites, the host's other compounds and any that the guest would form. A relaxation volume is by how much the defect would swell a free crystal, from the cell's pressure. The strain energy is roughly what that swelling would take off the solution energy, and hasn't been taken off. A route's highest saddle includes the making of any vacancy, and so is its activation energy in equilibrium, along its easiest direction. Routes and sites that aren't listed aren't compared, and may be lower.", "known_errors": "These solution energies haven't been checked against measurements. In compounds, activation energies were on average 51% off the measured ones, and 9 of 10 were too high. That misses our mark for the values. In tests, a final mesh 1.6 times as dense moved 9 solution energies by 0.03 eV on average (0.9% of their size, and 0.06 eV at most). Cells of twice the size moved 15 solution energies by 0.05 eV on average (1.4% of their size, and 0.19 eV at most). VASP in our DFT code's place moved 9 solution energies by 0.01 eV on average (0.3% of their size, and 0.03 eV at most).", "doubts": ["Some of these results are doubtful; see the notes after them."], "host": {"name": "OsAl", "structure": "CsCl type", "space_group": "Pm-3m (221)", "r²SCAN lattice constants, Å": [2.998, 2.998, 2.998], "r²SCAN bulk modulus, GPa": 253, "supercell": "108 sites, at least 12.72 Å from their images", "formation energy, eV per atom": {"r²SCAN": -0.44, "PBEsol": -0.35, "RPBE": -0.36, "optB86b-vdW": -0.37}, "r²SCAN mean Bader charges, e": {"Os": -2.29, "Al": 2.29}, "r²SCAN chemical potentials, in eV from the pure elements'": {"Os-rich": {"Os": 0.0, "Al": -0.89}, "Al-rich": {"Os": -0.89, "Al": 0.0}}}, "sites": {"on the Os site": {"solution energy, eV": {"against pure Os": {"r²SCAN": 0.37, "PBEsol": 0.36, "RPBE": 0.47, "optB86b-vdW": 0.45}, "Os-rich": {"r²SCAN": 0.37, "PBEsol": 0.36, "RPBE": 0.47, "optB86b-vdW": 0.45}, "Al-rich": {"r²SCAN": -0.51, "PBEsol": -0.35, "RPBE": -0.26, "optB86b-vdW": -0.28}}, "agreement": "r²SCAN, PBEsol, RPBE and optB86b-vdW put its value against pure Os from 0.36 to 0.47 eV, a spread of 30% of r²SCAN's value.", "in r²SCAN": {"guest's nearest atoms' distances, Å": {"Al": [2.7, 2.7, 2.7, 2.7, 2.7, 2.7, 2.7, 2.7], "Os": [2.96, 2.96, 2.96, 2.96, 2.97, 2.97]}, "guest's Bader charge, e": -0.42, "guest's Bader volume, Å³": 16.0, "guest's moment, μB": 0.0, "relaxation volume, Å³": 2.8, "those distances in the perfect crystal, Å": {"Al": [2.6, 2.6, 2.6, 2.6, 2.6, 2.6, 2.6, 2.6], "Os": [3.0, 3.0, 3.0, 3.0, 3.0, 3.0]}, "guest's distance from the site, Å": 0.0, "largest move of a host atom, Å": 0.1, "strain energy of the fixed cell, eV": 0.0, "atoms around the guest (x y z from it, Å)": "Al 1.56 1.56 1.55; Al 1.56 -1.56 1.55; Al 1.56 -1.56 -1.55; Al 1.56 1.56 -1.55; Al -1.56 1.56 1.55; Al -1.56 -1.56 1.55; Al -1.56 -1.56 -1.55; Al -1.56 1.56 -1.55; Os 2.96 0.00 0.00; Os 0.00 -2.96 0.00; Os 0.00 2.96 0.00; Os -2.96 0.00 0.00; Os 0.00 0.00 -2.97; Os 0.00 0.00 2.97"}}, "on the Al site": {"solution energy, eV": {"against pure Al": {"r²SCAN": 0.99, "PBEsol": 0.84, "RPBE": 0.98, "optB86b-vdW": 0.95}, "Os-rich": {"r²SCAN": 0.1, "PBEsol": 0.13, "RPBE": 0.26, "optB86b-vdW": 0.21}, "Al-rich": {"r²SCAN": 0.99, "PBEsol": 0.84, "RPBE": 0.98, "optB86b-vdW": 0.95}}, "agreement": "r²SCAN, PBEsol, RPBE and optB86b-vdW put its value against pure Al from 0.84 to 0.99 eV, a spread of 15% of r²SCAN's value.", "in r²SCAN": {"guest's nearest atoms' distances, Å": {"Os": [2.59, 2.59, 2.59, 2.59, 2.59, 2.59, 2.59, 2.59], "Al": [3.01, 3.01, 3.01, 3.02, 3.02, 3.02]}, "guest's Bader charge, e": 0.65, "guest's Bader volume, Å³": 9.9, "guest's moment, μB": 0.0, "relaxation volume, Å³": 0.5, "those distances in the perfect crystal, Å": {"Os": [2.6, 2.6, 2.6, 2.6, 2.6, 2.6, 2.6, 2.6], "Al": [3.0, 3.0, 3.0, 3.0, 3.0, 3.0]}, "guest's distance from the site, Å": 0.0, "largest move of a host atom, Å": 0.02, "strain energy of the fixed cell, eV": 0.0, "atoms around the guest (x y z from it, Å)": "Os 1.50 -1.50 1.50; Os 1.50 1.50 1.50; Os 1.50 1.50 -1.50; Os -1.50 1.50 -1.50; Os 1.50 -1.50 -1.50; Os -1.50 1.50 1.50; Os -1.50 -1.50 1.50; Os -1.50 -1.50 -1.50; Al 0.00 0.00 3.01; Al 0.00 0.00 -3.01; Al 3.01 0.00 0.00; Al 0.00 -3.01 0.00; Al 0.00 3.02 0.00; Al -3.02 0.00 0.00"}}}, "compared": {"Os-rich": {"lowest of these sites": {"r²SCAN": "Al site", "PBEsol": "Al site", "RPBE": "Al site", "optB86b-vdW": "Al site"}, "each route's highest saddle over the guest on its lowest site, eV": {"by Os vacancies": {"r²SCAN": 4.55, "PBEsol": 4.52, "RPBE": 4.11, "optB86b-vdW": 4.32}, "by Al vacancies": {"PBEsol": 5.99, "RPBE": 5.46, "optB86b-vdW": 5.65}}, "lowest of these routes": {"r²SCAN": "by Os vacancies", "PBEsol": "by Os vacancies", "RPBE": "by Os vacancies", "optB86b-vdW": "by Os vacancies"}}, "Al-rich": {"lowest of these sites": {"r²SCAN": "Os site", "PBEsol": "Os site", "RPBE": "Os site", "optB86b-vdW": "Os site"}, "each route's highest saddle over the guest on its lowest site, eV": {"by Os vacancies": {"r²SCAN": 3.39, "PBEsol": 3.59, "RPBE": 3.18, "optB86b-vdW": 3.34}, "by Al vacancies": {"r²SCAN": 8.45, "PBEsol": 7.88, "RPBE": 7.42, "optB86b-vdW": 7.62}}, "lowest of these routes": {"r²SCAN": "by Os vacancies", "PBEsol": "by Os vacancies", "RPBE": "by Os vacancies", "optB86b-vdW": "by Os vacancies"}}}, "notes_on_the_results": {"doubts": ["The route by Os vacancies has doubts, which its own record lists.", "The route by Al vacancies has doubts, which its own record lists."]}, "run_times": ["r²SCAN relaxation of the perfect supercell, in our DFT code (108 atoms): 31 s on 16 vCPUs (AMD EPYC).", "r²SCAN single points at the full cutoff, on the fine mesh with a search for lower electronic states, and on the coarse mesh, in our DFT code, 3 runs (108 atoms): 37 to 42 s each on one H100.", "single points in PBEsol, RPBE, optB86b-vdW, in our DFT code, 3 runs (108 atoms): 13 to 16 s each on one H100.", "relaxations of a reference crystal or molecule in each functional, in our DFT code, 8 runs (1 to 8 atoms): 6 to 117 s each on 8 vCPUs (AMD EPYC, AMD EPYC 9755).", "a search for single sites' forms with the learned potential PET-MAD-S 1.6, which only proposes structures, 2 runs (108 atoms): 63 to 64 s each on 4 vCPUs (AMD EPYC).", "r²SCAN relaxations of one site, in our DFT code, 2 runs (108 atoms): 40 to 48 s each on 8 vCPUs (AMD EPYC 9755)."]}